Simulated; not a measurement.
{"molecule": "[ZnBr2]2", "what": "The cross section and rate for the ionisation of zinc dibromide dimer by electrons, with its polarisability, in the gas", "formula": "Br4Zn2", "about": "Each species is calculated as one molecule in vacuum, in its lowest form found. Molecules are chosen to fill series, and some have never been made.", "series": ["The ions of the dimer of ZnX2, in the gas"], "method": {"structure": "The lowest form found of the neutral, a singlet, from starts that the learned potential OrbMol-v2 proposed. It was relaxed in ωB97X-D3(BJ), in PySCF.", "cross_section": "The binary-encounter-Bethe (BEB) model of Kim and Rudd (Phys. Rev. A 50, 3954), a formula with no fitted constant, on the binding and kinetic energies of Hartree–Fock orbitals from PySCF 2.15.1. Those are in def2-TZVP. The level with the largest share (55%) of the orbital that ωB97X-D3(BJ)'s ion lacks is moved to ωB97M-V's vertical ionisation energy, as is any that lies above that, and the others keep Hartree–Fock's energies, which are often too deep. The rates depend strongly on those levels, so they're rougher than the peak. It's the total over all the ions that a collision gives, but leaves out excitation followed by autoionisation. Orbitals of like energies are listed together. Atoms beyond Ne have that basis uncontracted, and SBKJC core potentials, after Huo and Kim (Chem. Phys. Lett. 319, 576). Ionisation from those cores is left out.", "on_G₀W₀'s_levels": "The same sum, on ωB97X-D3(BJ)'s orbitals in that basis, with their binding energies from PySCF's G₀W₀ (density-fitted, by analytic continuation), and with no level moved. Each estimates a band of the photoelectron spectrum, without spin–orbit coupling, though beyond about 20 eV a real band often breaks up into satellites. Levels that DFT puts deeper than 40 eV only keep DFT's energies, and are marked so. A level's make-up is Löwdin's, in the free atoms' orbitals.", "dipole_and_polarisability": "ωB97M-V without its VV10 term, in PySCF, with all electrons in x2c-TZVPPall and diffuse functions. The polarisability is the electronic part alone, from the dipole in small static fields."}, "checks_against_measurements": ["On 13 measured peak cross sections of main-group molecules (etchants, CO2 and halides of Si, Ga, Ge and Sn), BEB on Hartree–Fock's levels is off by a mean of 1.54 Å² (20.6%), and it misses the limits that were set beforehand (20% in values, 50% in their differences, and 85% of those with the right sign). Its mean signed error is -9.8%, and its largest is 3.71 Å². Its differences between related molecules are 38% off, and 10 of the 11 that are clearly not zero have the right sign. On those 13, BEB on G₀W₀'s levels is off by 22.7%, and misses the limits too. On 7 more (alcohols, oxides of nitrogen and C2H2), which are too few to judge, the two are off by 12.5% and 20.6%, or 16.1% and 19.5% with a rough value for SiMe4.", "The rates, and the cross sections away from the peak, aren't checked.", "On 240 measured photoelectron bands up to 20 eV, of 50 small closed-shell molecules with no metal (matched in order), G₀W₀ is off by a mean of 0.24 eV (1.6%) and at most 1.0 eV, which passes the limit of 3% that was set beforehand. On 58 measured first bands of closed shells, many with heavy atoms, G₀W₀ is off by a mean of 0.15 eV (1.3%) and at most 0.5 eV, which passes the limit of 3% that was set beforehand. Radicals' aren't checked.", "On 16 measured polarisabilities (of hydrides, halides, three metallocenes and OsO4), ωB97M-V is off by a mean of 0.31 Å³ (3.6%), which passes the limit of 6% that was set beforehand, as do its trends. It had no case like this one, so this counts as unchecked."], "vertical_ionisation_energy_eV": {"ωB97M-V": 10.39, "PBE0-D3(BJ)": 9.79, "r²SCAN-D4": 9.5, "B2GP-PLYP-D3(BJ)": 10.39}, "Hartree–Fock_orbitals_[binding_eV,kinetic_eV,electrons]": [[11.1, 21.7, 2, "moved to the ionisation energy"], [11.2, 19.1, 2], [11.2, 20.9, 4], [12.0, 27.3, 2], [12.5, 26.4, 2], [12.6, 21.0, 4], [13.1, 18.3, 2], [13.5, 21.8, 2], [14.8, 20.1, 2], [15.3, 21.7, 2], [23.7, 294.9, 20], [27.6, 24.9, 4], [29.1, 22.4, 2], [29.5, 15.7, 2], [108.3, 151.0, 12], [160.5, 79.1, 4]], "BEB_cross_section_Å²": {"12 eV": 0.549, "15 eV": 3.37, "20 eV": 8.3, "30 eV": 14.2, "50 eV": 18.7, "70 eV": 19.4, "100 eV": 18.6, "200 eV": 14.7, "500 eV": 8.91, "1000 eV": 5.56}, "its_peak": {"eV": 68, "Å²": 19.4}, "BEB_rate_coefficient_for_Maxwellian_electrons_m³_per_s": {"kT = 2 eV": {"value": 4.6e-16, "with_the_methods'_highest_and_lowest_ionisation_energies": [4.6e-16, 5.5e-16]}, "kT = 3 eV": {"value": 4.2e-15, "with_the_methods'_highest_and_lowest_ionisation_energies": [4.2e-15, 4.6e-15]}, "kT = 5 eV": {"value": 2.8e-14, "with_the_methods'_highest_and_lowest_ionisation_energies": [2.8e-14, 3e-14]}, "kT = 10 eV": {"value": 1.4e-13, "with_the_methods'_highest_and_lowest_ionisation_energies": [1.4e-13, 1.5e-13]}}, "on_G₀W₀'s_levels": {"G₀W₀_levels_[binding_eV,kinetic_eV,electrons,make-up]": [[10.6, 26.6, 4, "98% Br 4p"], [10.7, 22.0, 4, "98% Br 4p"], [11.4, 35.7, 2, "93% Br 4p"], [11.8, 24.7, 2, "98% Br 4p"], [11.8, 31.9, 2, "96% Br 4p"], [12.1, 23.3, 2, "88% Br 4p"], [12.3, 20.5, 2, "97% Br 4p"], [12.7, 26.5, 2, "95% Br 4p"], [14.0, 27.0, 2, "68% Br 4p, 25% Zn 4s"], [14.4, 33.7, 2, "73% Br 4p"], [18.5, 293.3, 20, "97% Zn 3d"], [23.8, 16.9, 4, "93% Br 4s"], [24.9, 16.7, 2, "98% Br 4s"], [25.2, 14.0, 2, "86% Br 4s"], [92.3, 150.4, 12, "100% Zn 3p", "DFT's"], [139.5, 78.7, 4, "100% Zn 3s", "DFT's"]], "BEB_cross_section_Å²": {"12 eV": 0.82, "15 eV": 4.08, "20 eV": 9.1, "30 eV": 15.6, "50 eV": 20.5, "70 eV": 21.3, "100 eV": 20.5, "200 eV": 16.4, "500 eV": 10.1, "1000 eV": 6.3}, "its_peak": {"eV": 70, "Å²": 21.3}, "BEB_rate_coefficient_for_Maxwellian_electrons_m³_per_s": {"kT = 2 eV": 5.7e-16, "kT = 3 eV": 4.9e-15, "kT = 5 eV": 3.2e-14, "kT = 10 eV": 1.6e-13}, "agreement": "Its first level, at 10.53 eV, is within 1% of ωB97M-V's vertical ionisation energy without its spin–orbit shift. Its peak is 10% above that on Hartree–Fock's levels, and its rate at kT = 3 eV is 18% above theirs."}, "in_ωB97M-V": {"dipole_moment_D": 0.02, "mean_polarisability_Å³": 20.0}, "atoms_in_ωB97X-D3(BJ)_Å": "Zn 0.000 0.000 0.000; Br -0.041 -2.413 -0.092; Br -1.371 1.463 1.015; Zn 1.952 -2.069 -1.410; Br 1.989 0.344 -1.325; Br 3.333 -3.533 -2.409", "run_times": ["ωB97X-D3(BJ) relaxations of a neutral species, with its vibrations, and its single points in four functionals and with spin–orbit coupling, and its ions at that structure, its Hartree–Fock orbitals and its dipole in small fields, in PySCF (6 atoms): 1,148 s on 8 vCPUs (AMD EPYC).", "ωB97X-D3(BJ) single points of a neutral and its cation, with the neutral's Hartree–Fock orbitals and G0W0 levels, in PySCF (6 atoms): 424 s on 8 vCPUs (Intel Xeon)."]}